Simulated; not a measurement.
{"material": "Pb(001) on Ta-ended TaN(0001) (ε-TaN structure)", "family": "metal films on conducting carbides and nitrides", "design": {"metal": "Pb(001)", "substrate": "epsilon-TaN(0001):Ta"}, "interface": "Pb(001) on Ta-ended TaN(0001) (ε-TaN structure)", "metal_structure": "fcc", "model": "A clean film on a clean face, at 0 K. It is strained to a common cell with at least six of its atoms to a layer, and never to a smaller one or a multiple of that, even where the two lattices match, so it usually meets the face at many different sites. The work of adhesion is the work to part them, or twice the metal's surface energy if that is less. The contact angle follows from it by the Young–Dupré equation.", "method": "r²SCAN+rVV10 with PAW at 450 eV, in the DFT code. The learned potential PET-MAD searched for the face's reconstruction and the film's placing, and DFT relaxed the lowest that it found, with the ceramic's lower half held and the film's outer layers rigid. There is no dipole correction. Each material's crystal and surface energy, and an insulator's band edges, were calculated once beforehand, and aren't among this design's timed runs.", "check_against_measurements": {"summary": "The work of adhesion was compared with published wetting, mostly read at second hand (Samsonov 1980, Xiao 1996, Nicholas 1998, Frage 2002, and others). Nearly all is of liquid drops, whose works were divided by 0.78, the median ratio of the liquids' measured tensions to the calculated surface energies. Only six pairs on these crystals were scored, too few for a verdict. Changes between Ag, Cu, Co and Ni on TiN were 0.89 J/m² off, against 1.68 for predicting none. The one change of substrate was 2.7 J/m² off, against a single doubtful angle for Co on ZrN, so the least change is supported only for a change of metal. On TiN and TiC, Ag, Cu, Co and Sn came out 0.5 to 1.2 J/m² too high. Pairs that reacted in the laboratory or were disputed were left out, though some are allowed here, such as Co on TiC. The angle was not scored, and the height is unchecked. Those six are all on the rock salt structure. Two that were found later, Cu on Mo₂C and Ag on Ti₂SnC, were missed by 0.1 and 0.2 J/m². The second was calculated to wet fully, so its value is just twice silver's surface energy. The other structures are unchecked, as are films of Sb, Bi and compounds.", "properties": {"work of adhesion": {"bar": "missed, with an error in a change of 1.30 J/m² where at most 0.45 was allowed, on 4 independent changes where 8 were needed", "least_change_taken_as_resolved": "1.5 J/m²"}}}, "warnings": ["This face's ending names its highest atoms, or an ionic crystal's highest cation, which needn't make up its whole outer plane."], "caution": "Some of these results are doubtful; see the notes after them.", "work_of_adhesion_J_per_m2": 0.93, "work_to_part_J_per_m2": 2.97, "work_to_part_before_sides_relax_J_per_m2": 3.49, "work_to_part_by_PET_MAD_J_per_m2": 2.75, "given_back_as_sides_relax_J_per_m2": {"film": 0.51, "ceramic": 0.01}, "contact_angle_degrees": 0, "metal_surface_energy_J_per_m2": 0.47, "ceramic_surface_energy_mean_of_both_faces_J_per_m2": 3.96, "first_layer_above_highest_ceramic_atom_angstrom": 2.08, "first_layer_to_nearest_ceramic_atom": {"Pb–Ta": {"least_angstrom": 2.95, "mean_angstrom": 2.97, "film_atoms": 9, "film_atoms_near_the_least": 9, "near_means_within_angstrom": 0.35}, "Pb–N": {"least_angstrom": 3.4, "mean_angstrom": 3.77, "film_atoms": 9, "film_atoms_near_the_least": 5, "near_means_within_angstrom": 0.35}}, "in_the_top_angstrom_of_a_cell_of_the_bare_face": "2 Ta", "area_angstrom2": 116.6, "film_principal_strains": [0.0474, 0.0079], "angle_as_laid_between_film_shortest_in_plane_bond_and_face_shortest_repeat_degrees": 16.1, "k_mesh": [5, 1, 1], "crystals": ["TaN is indexed in P-62m, with a = 5.189 Å, c = 2.904 Å, as DFT relaxed it. It started from the Crystallography Open Database's entry 2106407, which PET-MAD relaxed first."], "structure_relaxed_by_PET_MAD": {"cell_angstrom": [[5.189, 0.0, 0.0], [-2.594, 22.469, 0.0], [0.0, 0.0, 27.966]], "elements": ["Ta", "Ta", "Ta", "Ta", "Ta", "N", "N", "N", "N", "N", "N", "N", "N", "N", "N", "N", "N", "N", "N", "N", "Ta", "Ta", "Ta", "Ta", "Ta", "Ta", "Ta", "Ta", "Ta", "Ta", "Ta", "Ta", "Ta", "Ta", "Ta", "N", "N", "N", "N", "N", "N", "N", "N", "N", "N", "N", "N", "N", "N", "N", "Ta", "Ta", "Ta", "Ta", "Ta", "Ta", "Ta", "Ta", "Ta", "Ta", "Ta", "Ta", "Ta", "Ta", "Ta", "N", "N", "N", "N", "N", "N", "N", "N", "N", "N", "N", "N", "N", "N", "N", "Ta", "Ta", "Ta", "Ta", "Ta", "Ta", "Ta", "Ta", "Ta", "Ta", "Pb", "Pb", "Pb", "Pb", "Pb", "Pb", "Pb", "Pb", "Pb", "Pb", "Pb", "Pb", "Pb", "Pb", "Pb", "Pb", "Pb", "Pb", "Pb", "Pb", "Pb", "Pb", "Pb", "Pb", "Pb", "Pb", "Pb", "Pb", "Pb", "Pb", "Pb", "Pb", "Pb", "Pb", "Pb", "Pb"], "positions_angstrom": [[2.594, 22.469, 5.5], [2.594, 4.494, 5.5], [-0.0, 8.987, 5.5], [2.594, 13.481, 5.5], [-0.0, 17.975, 5.5], [1.933, -0.0, 5.515], [4.527, 4.494, 5.515], [1.933, 8.987, 5.515], [-0.662, 13.481, 5.515], [1.933, 17.975, 5.515], [1.628, 2.819, 5.515], [4.222, 7.313, 5.515], [1.628, 11.807, 5.515], [-0.967, 16.301, 5.515], [1.628, 20.794, 5.515], [4.222, 1.674, 5.515], [1.628, 6.168, 5.515], [-0.967, 10.662, 5.515], [1.628, 15.155, 5.515], [-0.967, 19.649, 5.515], [-0.0, 2.996, 6.701], [2.594, 7.49, 6.701], [-0.0, 11.983, 6.701], [2.594, 16.477, 6.701], [-0.0, 20.971, 6.701], [2.594, 1.498, 6.701], [-0.0, 5.992, 6.701], [2.594, 10.486, 6.701], [-0.0, 14.979, 6.701], [2.594, 19.473, 6.701], [0.0, 0.0, 8.281], [2.594, 4.494, 8.281], [-0.0, 8.988, 8.281], [2.594, 13.481, 8.281], [-0.0, 17.975, 8.281], [2.038, 0.0, 8.281], [4.632, 4.494, 8.281], [2.038, 8.988, 8.281], [-0.557, 13.481, 8.281], [2.038, 17.975, 8.281], [1.576, 2.729, 8.281], [4.17, 7.223, 8.281], [1.576, 11.717, 8.281], [-1.019, 16.21, 8.281], [1.576, 20.704, 8.281], [4.17, 1.765, 8.281], [1.576, 6.259, 8.281], [-1.019, 10.752, 8.281], [1.576, 15.246, 8.281], [-1.019, 19.74, 8.281], [0.007, 2.996, 9.711], [2.583, 7.485, 9.726], [0.003, 11.981, 9.722], [2.591, 16.479, 9.728], [-0.004, 20.971, 9.724], [2.601, 1.497, 9.711], [-0.004, 5.991, 9.724], [2.591, 10.483, 9.728], [0.003, 14.98, 9.722], [2.584, 19.477, 9.726], [2.597, 22.472, 11.25], [2.597, 4.488, 11.255], [-0.018, 8.975, 11.259], [2.604, 13.48, 11.256], [-0.018, 17.985, 11.26], [-0.557, 22.476, 11.162], [4.632, 4.49, 11.164], [2.017, 8.982, 11.214], [-0.54, 13.482, 11.174], [2.017, 17.985, 11.214], [1.593, 2.723, 11.169], [4.147, 7.212, 11.181], [1.579, 11.722, 11.194], [-1.022, 16.212, 11.191], [1.555, 20.724, 11.209], [4.19, 1.769, 11.17], [1.556, 6.236, 11.213], [-1.019, 10.75, 11.193], [1.581, 15.239, 11.195], [-1.04, 19.751, 11.184], [0.024, 2.992, 12.572], [2.564, 7.462, 12.6], [-0.004, 11.964, 12.6], [2.579, 16.479, 12.613], [-0.044, 20.99, 12.615], [2.618, 1.502, 12.572], [-0.046, 5.972, 12.616], [2.58, 10.485, 12.616], [-0.004, 14.999, 12.6], [2.565, 19.502, 12.603], [1.368, 11.111, 15.335], [4.546, 8.858, 14.361], [1.358, 15.852, 15.339], [3.223, 13.486, 14.319], [1.327, 20.537, 15.284], [4.544, 18.104, 14.361], [0.442, 26.426, 14.361], [3.027, 22.992, 14.351], [3.93, 28.888, 15.284], [4.074, 10.978, 17.539], [1.587, 8.532, 17.654], [4.064, 15.976, 17.548], [1.489, 13.475, 17.609], [4.122, 21.063, 17.526], [1.584, 18.417, 17.656], [4.236, 25.9, 17.368], [1.644, 23.517, 17.366], [1.528, 28.36, 17.526], [1.488, 10.983, 19.989], [4.083, 8.486, 19.989], [1.488, 15.976, 19.989], [4.083, 13.48, 19.989], [1.488, 20.969, 19.989], [4.083, 18.473, 19.989], [1.488, 25.962, 19.989], [4.083, 23.466, 19.989], [4.083, 28.459, 19.989], [4.083, 10.983, 22.466], [1.488, 8.486, 22.466], [4.083, 15.976, 22.466], [1.488, 13.48, 22.466], [4.083, 20.969, 22.466], [1.488, 18.473, 22.466], [4.083, 25.962, 22.466], [1.488, 23.466, 22.466], [1.488, 28.459, 22.466]]}, "structure_relaxed_by_DFT": {"cell_angstrom": [[5.189, 0.0, 0.0], [-2.594, 22.469, 0.0], [0.0, 0.0, 27.966]], "elements": ["Ta", "Ta", "Ta", "Ta", "Ta", "N", "N", "N", "N", "N", "N", "N", "N", "N", "N", "N", "N", "N", "N", "N", "Ta", "Ta", "Ta", "Ta", "Ta", "Ta", "Ta", "Ta", "Ta", "Ta", "Ta", "Ta", "Ta", "Ta", "Ta", "N", "N", "N", "N", "N", "N", "N", "N", "N", "N", "N", "N", "N", "N", "N", "Ta", "Ta", "Ta", "Ta", "Ta", "Ta", "Ta", "Ta", "Ta", "Ta", "Ta", "Ta", "Ta", "Ta", "Ta", "N", "N", "N", "N", "N", "N", "N", "N", "N", "N", "N", "N", "N", "N", "N", "Ta", "Ta", "Ta", "Ta", "Ta", "Ta", "Ta", "Ta", "Ta", "Ta", "Pb", "Pb", "Pb", "Pb", "Pb", "Pb", "Pb", "Pb", "Pb", "Pb", "Pb", "Pb", "Pb", "Pb", "Pb", "Pb", "Pb", "Pb", "Pb", "Pb", "Pb", "Pb", "Pb", "Pb", "Pb", "Pb", "Pb", "Pb", "Pb", "Pb", "Pb", "Pb", "Pb", "Pb", "Pb", "Pb"], "positions_angstrom": [[2.594, 22.469, 5.5], [2.594, 4.494, 5.5], [-0.0, 8.987, 5.5], [2.594, 13.481, 5.5], [-0.0, 17.975, 5.5], [1.933, -0.0, 5.515], [4.527, 4.494, 5.515], [1.933, 8.987, 5.515], [-0.662, 13.481, 5.515], [1.933, 17.975, 5.515], [1.628, 2.819, 5.515], [4.222, 7.313, 5.515], [1.628, 11.807, 5.515], [-0.967, 16.301, 5.515], [1.628, 20.794, 5.515], [4.222, 1.674, 5.515], [1.628, 6.168, 5.515], [-0.967, 10.662, 5.515], [1.628, 15.155, 5.515], [-0.967, 19.649, 5.515], [-0.0, 2.996, 6.701], [2.594, 7.49, 6.701], [-0.0, 11.983, 6.701], [2.594, 16.477, 6.701], [-0.0, 20.971, 6.701], [2.594, 1.498, 6.701], [-0.0, 5.992, 6.701], [2.594, 10.486, 6.701], [-0.0, 14.979, 6.701], [2.594, 19.473, 6.701], [0.0, 0.0, 8.281], [2.594, 4.494, 8.281], [0.0, 8.988, 8.281], [2.594, 13.481, 8.281], [0.0, 17.975, 8.281], [2.038, 0.0, 8.281], [4.632, 4.494, 8.281], [2.038, 8.988, 8.281], [-0.557, 13.481, 8.281], [2.038, 17.975, 8.281], [1.576, 2.729, 8.281], [4.17, 7.223, 8.281], [1.576, 11.717, 8.281], [-1.019, 16.21, 8.281], [1.576, 20.704, 8.281], [4.17, 1.765, 8.281], [1.576, 6.259, 8.281], [-1.019, 10.752, 8.281], [1.576, 15.246, 8.281], [-1.019, 19.74, 8.281], [0.01, 2.997, 9.698], [2.588, 7.486, 9.705], [0.001, 11.987, 9.708], [2.597, 16.479, 9.705], [-0.005, 20.976, 9.707], [2.605, 1.497, 9.698], [-0.004, 5.988, 9.707], [2.599, 10.483, 9.705], [0.002, 14.976, 9.709], [2.59, 19.477, 9.706], [2.595, 22.465, 11.186], [2.594, 4.498, 11.185], [-0.005, 8.977, 11.212], [2.596, 13.479, 11.194], [-0.006, 17.984, 11.212], [-0.566, 22.472, 11.15], [4.622, 4.492, 11.145], [2.024, 8.981, 11.174], [-0.56, 13.482, 11.168], [2.024, 17.983, 11.174], [1.606, 2.728, 11.149], [4.16, 7.22, 11.158], [1.578, 11.722, 11.163], [-1.009, 16.217, 11.164], [1.55, 20.722, 11.179], [4.201, 1.766, 11.15], [1.549, 6.241, 11.177], [-1.008, 10.745, 11.163], [1.58, 15.239, 11.164], [-1.027, 19.744, 11.158], [0.025, 2.998, 12.55], [2.566, 7.459, 12.569], [0.001, 11.965, 12.587], [2.593, 16.469, 12.574], [-0.046, 20.992, 12.6], [2.621, 1.503, 12.553], [-0.046, 5.972, 12.599], [2.595, 10.498, 12.574], [0.006, 14.998, 12.588], [2.571, 19.501, 12.57], [1.441, 10.95, 15.249], [4.534, 8.848, 14.289], [1.451, 16.001, 15.259], [3.148, 13.477, 14.224], [1.509, 20.371, 15.2], [4.559, 18.111, 14.28], [0.382, 26.542, 14.2], [2.969, 22.907, 14.203], [4.09, 29.067, 15.196], [4.164, 11.09, 17.368], [1.583, 8.556, 17.628], [4.162, 15.892, 17.366], [1.638, 13.477, 17.349], [4.392, 21.115, 17.211], [1.571, 18.415, 17.628], [4.314, 25.941, 17.159], [1.705, 23.504, 17.168], [1.799, 28.318, 17.231], [1.502, 10.984, 19.797], [4.096, 8.487, 19.797], [1.502, 15.977, 19.797], [4.096, 13.48, 19.797], [1.502, 20.97, 19.797], [4.096, 18.474, 19.797], [1.502, 25.963, 19.797], [4.096, 23.467, 19.797], [4.096, 28.46, 19.797], [4.096, 10.984, 22.274], [1.502, 8.487, 22.274], [4.096, 15.977, 22.274], [1.502, 13.48, 22.274], [4.096, 20.97, 22.274], [1.502, 18.474, 22.274], [4.096, 25.963, 22.274], [1.502, 23.467, 22.274], [1.502, 28.46, 22.274]]}, "work_of_adhesion_is_capped": "The calculated work to part is larger than the metal's own work of cohesion, so the work of adhesion is the latter. The work to part is the interface's, and a margin of under about 0.1 J/m² doesn't settle which would break first.", "notes_on_the_results": {"known_limit": "The work to part is the strained film's, while the metal's surface energy is the unstrained one. The contact angle, the cap on the work of adhesion and any interface energy therefore mix the two, and may be biased where the strain changes the film's area by over 5%, as it does in this cell. The size of that bias wasn't calculated. ", "warnings": ["The first layer's atoms have moved sideways against one another by 0.7 Å in rms, so that layer has turned or rearranged under the rest of the film, and the results are for that structure. In PET-MAD this placing takes 2.75 J/m² to part, against a median of 2.75 for all 16."]}, "run_times": ["search of a film's placings with PET-MAD (126 atoms): 105 s on 16 vCPUs (AMD EPYC).", "r²SCAN+rVV10 relaxation of a slab, 5 runs (36 to 126 atoms): 25 to 711 s each on 16 vCPUs (AMD EPYC, Intel Xeon)."]}